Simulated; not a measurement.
{"formula": "In2Te5", "space_group": "Cc", "property": "vacancy", "of": {"defect": "Te vacancy", "site": ["Te", "4a", 0.4879, 0.2701, 0.7404], "charge": 0}, "method": {"name": "r²SCAN+rVV10 supercell, relaxed in a fixed cell", "program": "dft", "known_error": "In 25 pure metals the vacancy's energy was 0.3 eV from the measured one on average and up to 1.1 eV off, and five vacancies other than O's in compounds with a gap were 0.2 to 1.1 eV too low; no alloy or metallic compound was checked, and of magnetic compounds only two oxides, whose O vacancies were 0.3 and 0.9 eV too high."}, "notes": ["It is in a supercell of 70 atoms that repeats every 13.7 Å.", "In the compound the chemical potential of Te is at most its element's, and wherever it is lower, the vacancy costs less by as much.", "Only the neutral defect was calculated, though in a crystal with a gap a charged one may cost less.", "An element's sites are numbered in the order in which the structure lists them.", "The values leave out spin–orbit coupling.", "The remaining notes are on the crystal's structure and ground state.", "Without spin–orbit coupling, a narrow gap in r²SCAN+rVV10 of a compound of Sb, Te, Hg or Tl can be too wide as well as too narrow."], "structure": {"cell": {"a": 4.333, "b": 16.617, "c": 13.64, "beta": 91.17}, "sites": [["In", "4a", 0, 0.0026, 0], ["In", "4a", 0.0111, 0.3845, 0.1692], ["Te", "4a", 0.0116, 0.0102, 0.7115], ["Te", "4a", 0.024, 0.3065, 0.5897], ["Te", "4a", 0.4674, 0.3408, 0.4366], ["Te", "4a", 0.4879, 0.2701, 0.7404], ["Te", "4a", 0.4957, 0.1026, 0.458]], "relaxed_in": "r²SCAN+rVV10", "starting_structure": "a calculated one from the Materials Project"}, "values": {"formation_energy_with_its_atom_put_in_its_element_eV": 0.97, "the_same_with_no_atom_moved_eV": 1.86, "element_as": "trigonal Te (space group P3_121)", "change_of_net_moment_muB": 0.0}, "ground_state": {"method": "r²SCAN+rVV10", "program": "dft", "energy_above_hull_meV_per_atom": 0, "magnetic_order": "none"}, "notes_on_the_results": {"notes": ["Of the sites that DFT relaxed, the cheapest is Te4.", "Relaxing moves the nearest atoms: 1 In by 0.20 Å inwards; 2 Te by between 0.65 Å inwards and 0.06 Å outwards. The only distance that shortens by 0.4 Å or more, to under 3.6 Å, is In–Te, from 3.95 to 2.84 Å.", "The crystal's gap in r²SCAN+rVV10 is 1.05 eV, and the vacancy leaves no level deep in it, and no free electrons or holes. Its filled levels lie in the valence band or near it, so any electrons that it frees lie that low, which doesn't rule out a deep donor.", "A learned potential (PET-OMat) gave DFT its first guesses, and found no other low minimum by pushing the atoms around this vacancy. From the undistorted crystal, DFT reached the same energy. Also relaxed: Te3, 0.01 eV higher (its largest move is Te's 0.76 Å and its shortest new contact is In–Te at 2.84 Å); Te5, 0.77 eV higher (its largest move is In's 1.28 Å and its shortest new contact is In–Te at 2.96 Å); Te1, 0.79 eV higher (its largest move is In's 1.22 Å and its shortest new contact is In–Te at 2.90 Å). Te2 doesn't count, since on relaxing a neighbour moves into the vacancy."]}, "run_times": {"this_property": ["The learned potential PET-OMat, relaxations of a supercell with a vacancy (69 atoms, 5 defect positions): 3.2 min on 16 vCPUs (AMD EPYC).", "r²SCAN+rVV10 relaxation in a fixed cell, 12 runs (4 k-points): from 78 s (69 atoms, 7 steps) to 4.1 min (69 atoms, 19 steps) on 16 vCPUs (AMD EPYC), summing to 27 min.", "r²SCAN+rVV10 single point, 30 runs: from 31 s (69 atoms, 4 k-points) to 85 s (69 atoms, 4 k-points, spin-polarised) on 16 vCPUs (AMD EPYC), summing to 34 min.", "r²SCAN+rVV10 single point, 2 runs (14 atoms): 12 s (20 k-points) and 19 s (45 k-points) on 4 vCPUs (AMD EPYC).", "Together these used 17 vCPU-hours.", "Its runs, timed or not, include those on the perfect crystal, but not any shared ones behind its element's energy."]}}